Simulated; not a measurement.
{"material": "monolayer GaSe on Rh(110)", "family": "contacts to monolayer semiconductors", "design": {"channel": "GaSe", "contact": "Rh", "face": "(110)"}, "system": "monolayer GaSe on Rh(110)", "channel": "GaSe", "contact": "Rh", "contact_structure": "fcc", "contact_face": "(110)", "method": "One unstrained sheet on a slab of the contact, relaxed in r²SCAN+rVV10 by our DFT code, with 0.1 eV of Gaussian smearing, from a structure that the learned potential PET-MAD had chosen and relaxed. The Fermi level and the electrostatic potential are from r²SCAN+rVV10 single points in our DFT code. The work of separation is from r²SCAN+rVV10 single points on the whole and its two parts, in our DFT code. The free sheet's HSE06 band edges, from our DFT code, with corrections for spin–orbit coupling and the k-mesh from r²SCAN+rVV10 in VASP 6.6.1 (our patched build), are placed by the electrostatic potential at the sheet's innermost atoms. The values are the cells' weighted mean. The sheet can shift the work function even of this contact's underside, so that is taken from a single point on each bare slab, with the contact's atoms left in place, in r²SCAN+rVV10 in our DFT code. The change in the vacuum level is counted from that bare underside too, so it includes any change that the sheet makes by moving the contact's top atoms.", "check_against_measurements": {"summary": "Against published spectra of 18 monolayers on clean conductors (such as those of Bruix et al.), hole barriers were 0.20 eV off (root mean square, and 0.64 at worst), and the change from one channel to another 0.13 eV off, while three monolayer transistors' electron barriers (Xing et al. and Liu et al.) were 0.16 to 0.63 eV under the calculated ones. The change from one contact to another is much less sure: in those spectra it was 0.23 eV off, no better than predicting no change (0.20), and in devices, mostly of thicker flakes that were calculated as one sheet, it was 0.34 eV off against 0.42, a gain that rests on one laboratory's series, with only 5 of 14 large calculated changes measured at half their size or more. One more measured contact gave no result, as its relaxation didn't settle. A later comparison, with one spectrum each of MoSSe, WSSe, PtTe₂, phosphorene, arsenene and PbI₂ (such as that of Sakano et al.), was worse: their hole barriers were 0.38 eV off (0.73 for phosphorene), and a change of channel 0.41 eV, against 0.73 for predicting none. Beyond those, only the dichalcogenides of Mo and W, PtSe₂, InSe and GaSe were compared. The other properties, the metallic compounds and most of the other contacts weren't.", "properties": {"electron barrier": {"bar": "missed, with an error of 0.23 eV in a change of contact in spectra, against 0.20 for predicting no change, though it met the bar in devices and, over all the spectra, for a change of channel", "least_change_taken_as_resolved": "0.45 eV"}, "hole barrier": {"bar": "missed, with an error of 0.23 eV in a change of contact in spectra, against 0.20 for predicting no change, though it met the bar in devices and, over all the spectra, for a change of channel", "least_change_taken_as_resolved": "0.45 eV"}}, "failed": {"a barrier's change between two contacts, against spectra": "an error in a change of 0.23 eV, against a bar of 0.40 and 0.20 for predicting no change, though it beat that against devices"}}, "limits": "This is an ideal, clean and static contact to an undoped sheet, unlike a metal that is evaporated straight onto one. The free sheet's edges are moved rigidly, which leaves out the contact's screening of the gap and the mixing of their states. Barriers read from transistors can be far lower. Only pure Fe, Co and Ni have spin, and no charge density wave is looked for, though a contact's free top layer can relax into one. A thin slab's work function and the change in its vacuum level swing with its thickness, and the sheet can settle differently on each slab. Here the two slabs' changes are 0.18 eV apart (4.0% of the work function).", "caution": "Some of these results are doubtful; see the notes after them.", "definitions": "The electron barrier is the sheet's conduction edge less the Fermi level, and the hole barrier the Fermi level less its valence edge. The spacing is between the two facing planes of atoms. The work of separation parts the two without letting either relax.", "free_sheet": {"structure": "GaSe type", "lattice_A": [3.75, 3.75], "ionisation_energy_eV": 6.312, "electron_affinity_eV": 3.324}, "values": {"electron_barrier_eV": 1.007, "hole_barrier_eV": 1.981, "work_function_of_slab_underside_eV": 4.621, "vacuum_level_change_on_adding_sheet_eV": -0.284, "rigid_work_of_separation_J_per_m2": 1.235, "spacing_between_outer_planes_A": 2.248}, "cells": [{"contact_thickness": "6 planes", "contact_strains": [0.0106, -0.0098], "area_A2": 121.8, "weight": 0.5, "values": {"electron_barrier_eV": 0.974, "hole_barrier_eV": 2.014, "work_function_of_slab_underside_eV": 4.499, "vacuum_level_change_on_adding_sheet_eV": -0.192, "rigid_work_of_separation_J_per_m2": 1.261, "spacing_between_outer_planes_A": 2.267}, "largest_force_eV_per_A": 0.008, "structure_from_learned_potential": {"cell_A": [[-0.0, 6.496, 0.0], [-18.751, 0.0, 0.0], [0.0, 0.0, 27.676]], "symbols": ["Ga", "Ga", "Se", "Se", "Ga", "Ga", "Se", "Se", "Ga", "Ga", "Se", "Se", "Ga", "Ga", "Se", "Se", "Ga", "Ga", "Se", "Se", "Ga", "Ga", "Se", "Se", "Ga", "Ga", "Se", "Se", "Ga", "Ga", "Se", "Se", "Ga", "Ga", "Se", "Se", "Ga", "Ga", "Se", "Se", "Rh", "Rh", "Rh", "Rh", "Rh", "Rh", "Rh", "Rh", "Rh", "Rh", "Rh", "Rh", "Rh", "Rh", "Rh", "Rh", "Rh", "Rh", "Rh", "Rh", "Rh", "Rh", "Rh", "Rh", "Rh", "Rh", "Rh", "Rh", "Rh", "Rh", "Rh", "Rh", "Rh", "Rh", "Rh", "Rh", "Rh", "Rh", "Rh", "Rh", "Rh", "Rh", "Rh", "Rh", "Rh", "Rh", "Rh", "Rh", "Rh", "Rh", "Rh", "Rh", "Rh", "Rh", "Rh", "Rh", "Rh", "Rh", "Rh", "Rh", "Rh", "Rh", "Rh", "Rh", "Rh", "Rh", "Rh", "Rh", "Rh", "Rh", "Rh", "Rh"], "positions_A": [[-31.99, 5.423, 19.451], [-31.972, 5.44, 16.986], [-31.99, 7.56, 20.674], [-32.036, 7.586, 15.731], [-33.854, 8.64, 19.481], [-33.878, 8.628, 17.036], [-33.89, 10.841, 20.582], [-33.894, 10.813, 15.902], [-28.197, 5.364, 19.491], [-28.146, 5.359, 17.043], [-28.226, 7.547, 20.625], [-28.217, 7.492, 15.824], [-30.122, 8.604, 19.46], [-30.12, 8.572, 16.992], [-30.119, 10.792, 20.601], [-30.061, 10.793, 15.914], [-24.497, 5.389, 19.509], [-24.465, 5.362, 17.063], [-24.486, 7.567, 20.645], [-24.419, 7.477, 15.776], [-26.348, 8.627, 19.442], [-26.294, 8.601, 16.958], [-26.354, 10.768, 20.676], [-26.284, 10.772, 15.782], [-20.77, 5.445, 19.441], [-20.809, 5.44, 16.973], [-20.753, 7.59, 20.64], [-20.737, 7.596, 15.705], [-22.623, 8.656, 19.444], [-22.596, 8.656, 16.973], [-22.604, 10.814, 20.639], [-22.637, 10.817, 15.765], [-17.033, 5.438, 19.419], [-17.065, 5.438, 16.95], [-17.016, 7.591, 20.613], [-17.03, 7.652, 15.814], [-18.901, 8.677, 19.443], [-18.941, 8.698, 16.985], [-18.888, 10.847, 20.602], [-18.958, 10.85, 15.755], [-1.511, 4.318, 13.537], [-6.296, 4.334, 13.541], [-3.06, 2.129, 13.563], [-0.03, 0.013, 13.527], [-10.951, 4.333, 13.514], [-7.798, 2.158, 13.522], [-4.736, 0.037, 13.561], [-15.598, 4.319, 13.514], [-12.508, 2.164, 13.522], [-9.387, 0.032, 13.526], [-17.171, 2.135, 13.526], [-14.068, 6.496, 13.521], [-2.359, -0.011, 12.238], [-7.042, 0.004, 12.236], [-3.907, 4.331, 12.257], [-0.769, 2.162, 12.229], [-11.721, 0.001, 12.234], [-8.608, 4.34, 12.236], [-5.459, 2.177, 12.242], [-16.407, 6.487, 12.235], [-13.28, 4.331, 12.234], [-10.161, 2.173, 12.233], [-17.954, 4.324, 12.239], [-14.845, 2.163, 12.228], [-3.125, 2.165, 10.942], [-7.813, 2.165, 10.942], [-4.688, 0.0, 10.942], [-1.563, 4.33, 10.942], [-12.501, 2.165, 10.942], [-9.376, 0.0, 10.942], [-6.25, 4.33, 10.942], [-17.189, 2.165, 10.942], [-14.063, 0.0, 10.942], [-10.938, 4.33, 10.942], [0.0, 0.0, 10.942], [-15.626, 4.33, 10.942], [-3.906, 4.33, 9.552], [-8.594, 4.33, 9.552], [-5.469, 2.165, 9.552], [-2.344, 0.0, 9.552], [-13.282, 4.33, 9.552], [-10.157, 2.165, 9.552], [-7.032, 0.0, 9.552], [-17.97, 4.33, 9.552], [-14.845, 2.165, 9.552], [-11.72, 0.0, 9.552], [-0.781, 2.165, 9.552], [-16.407, 0.0, 9.552], [-4.688, 0.0, 8.197], [-9.376, 0.0, 8.197], [-6.25, 4.33, 8.197], [-3.125, 2.165, 8.197], [-14.063, 0.0, 8.197], [-10.938, 4.33, 8.197], [-7.813, 2.165, 8.197], [0.0, 0.0, 8.197], [-15.626, 4.33, 8.197], [-12.501, 2.165, 8.197], [-1.563, 4.33, 8.197], [-17.189, 2.165, 8.197], [-5.469, 2.165, 7.0], [-10.157, 2.165, 7.0], [-7.032, 0.0, 7.0], [-3.906, 4.33, 7.0], [-14.845, 2.165, 7.0], [-11.72, 0.0, 7.0], [-8.594, 4.33, 7.0], [-0.781, 2.165, 7.0], [-16.407, 0.0, 7.0], [-13.282, 4.33, 7.0], [-2.344, 0.0, 7.0], [-17.97, 4.33, 7.0]]}, "structure_after_dft": {"cell_A": [[-0.0, 6.496, 0.0], [-18.751, 0.0, 0.0], [0.0, 0.0, 27.676]], "symbols": ["Ga", "Ga", "Se", "Se", "Ga", "Ga", "Se", "Se", "Ga", "Ga", "Se", "Se", "Ga", "Ga", "Se", "Se", "Ga", "Ga", "Se", "Se", "Ga", "Ga", "Se", "Se", "Ga", "Ga", "Se", "Se", "Ga", "Ga", "Se", "Se", "Ga", "Ga", "Se", "Se", "Ga", "Ga", "Se", "Se", "Rh", "Rh", "Rh", "Rh", "Rh", "Rh", "Rh", "Rh", "Rh", "Rh", "Rh", "Rh", "Rh", "Rh", "Rh", "Rh", "Rh", "Rh", "Rh", "Rh", "Rh", "Rh", "Rh", "Rh", "Rh", "Rh", "Rh", "Rh", "Rh", "Rh", "Rh", "Rh", "Rh", "Rh", "Rh", "Rh", "Rh", "Rh", "Rh", "Rh", "Rh", "Rh", "Rh", "Rh", "Rh", "Rh", "Rh", "Rh", "Rh", "Rh", "Rh", "Rh", "Rh", "Rh", "Rh", "Rh", "Rh", "Rh", "Rh", "Rh", "Rh", "Rh", "Rh", "Rh", "Rh", "Rh", "Rh", "Rh", "Rh", "Rh", "Rh", "Rh"], "positions_A": [[-31.993, 5.418, 19.362], [-31.971, 5.456, 16.912], [-31.986, 7.558, 20.57], [-32.076, 7.618, 15.657], [-33.865, 8.653, 19.424], [-33.896, 8.668, 16.999], [-33.892, 10.856, 20.504], [-33.943, 10.859, 15.862], [-28.172, 5.345, 19.425], [-28.103, 5.339, 16.994], [-28.228, 7.53, 20.542], [-28.169, 7.476, 15.773], [-30.111, 8.593, 19.37], [-30.111, 8.553, 16.916], [-30.118, 10.784, 20.493], [-30.034, 10.794, 15.866], [-24.474, 5.376, 19.522], [-24.417, 5.337, 17.099], [-24.487, 7.557, 20.648], [-24.348, 7.439, 15.804], [-26.323, 8.603, 19.411], [-26.249, 8.564, 16.943], [-26.355, 10.745, 20.635], [-26.211, 10.74, 15.778], [-20.783, 5.457, 19.456], [-20.836, 5.467, 17.007], [-20.74, 7.595, 20.659], [-20.764, 7.629, 15.713], [-22.614, 8.663, 19.486], [-22.576, 8.678, 17.039], [-22.595, 10.817, 20.678], [-22.619, 10.805, 15.771], [-17.054, 5.456, 19.386], [-17.104, 5.487, 16.931], [-17.014, 7.607, 20.567], [-17.076, 7.709, 15.801], [-18.917, 8.695, 19.438], [-18.975, 8.744, 16.999], [-18.886, 10.862, 20.588], [-19.004, 10.893, 15.747], [-1.493, 4.329, 13.518], [-6.328, 4.333, 13.523], [-3.07, 2.136, 13.535], [-0.005, -0.003, 13.501], [-10.967, 4.328, 13.495], [-7.834, 2.176, 13.491], [-4.749, 0.043, 13.546], [-15.582, 4.327, 13.496], [-12.503, 2.156, 13.506], [-9.386, 0.043, 13.502], [-17.174, 2.111, 13.507], [-14.047, 6.498, 13.504], [-2.352, -0.005, 12.255], [-7.036, 0.005, 12.24], [-3.91, 4.334, 12.293], [-0.775, 2.16, 12.24], [-11.719, 0.0, 12.231], [-8.61, 4.343, 12.241], [-5.466, 2.171, 12.256], [-16.402, 6.489, 12.237], [-13.28, 4.33, 12.232], [-10.166, 2.17, 12.231], [-17.952, 4.32, 12.249], [-14.843, 2.161, 12.231], [-3.125, 2.165, 10.93], [-7.813, 2.165, 10.93], [-4.688, 0.0, 10.93], [-1.563, 4.33, 10.93], [-12.501, 2.165, 10.93], [-9.376, 0.0, 10.93], [-6.25, 4.33, 10.93], [-17.189, 2.165, 10.93], [-14.063, 0.0, 10.93], [-10.938, 4.33, 10.93], [0.0, 0.0, 10.93], [-15.626, 4.33, 10.93], [-3.906, 4.33, 9.569], [-8.594, 4.33, 9.569], [-5.469, 2.165, 9.569], [-2.344, 0.0, 9.569], [-13.282, 4.33, 9.569], [-10.157, 2.165, 9.569], [-7.032, 0.0, 9.569], [-17.97, 4.33, 9.569], [-14.845, 2.165, 9.569], [-11.72, 0.0, 9.569], [-0.781, 2.165, 9.569], [-16.407, 0.0, 9.569], [-4.688, 0.0, 8.222], [-9.376, 0.0, 8.222], [-6.25, 4.33, 8.222], [-3.125, 2.165, 8.222], [-14.063, 0.0, 8.222], [-10.938, 4.33, 8.222], [-7.813, 2.165, 8.222], [0.0, 0.0, 8.222], [-15.626, 4.33, 8.222], [-12.501, 2.165, 8.222], [-1.563, 4.33, 8.222], [-17.189, 2.165, 8.222], [-5.469, 2.165, 7.024], [-10.157, 2.165, 7.024], [-7.032, 0.0, 7.024], [-3.906, 4.33, 7.024], [-14.845, 2.165, 7.024], [-11.72, 0.0, 7.024], [-8.594, 4.33, 7.024], [-0.781, 2.165, 7.024], [-16.407, 0.0, 7.024], [-13.282, 4.33, 7.024], [-2.344, 0.0, 7.024], [-17.97, 4.33, 7.024]]}}, {"contact_thickness": "7 planes", "contact_strains": [0.0106, -0.0098], "area_A2": 121.8, "weight": 0.5, "values": {"electron_barrier_eV": 1.039, "hole_barrier_eV": 1.949, "work_function_of_slab_underside_eV": 4.744, "vacuum_level_change_on_adding_sheet_eV": -0.376, "rigid_work_of_separation_J_per_m2": 1.208, "spacing_between_outer_planes_A": 2.23}, "largest_force_eV_per_A": 0.033, "structure_from_learned_potential": {"cell_A": [[-0.0, 6.496, 0.0], [-18.751, 0.0, 0.0], [0.0, 0.0, 29.025]], "symbols": ["Ga", "Ga", "Se", "Se", "Ga", "Ga", "Se", "Se", "Ga", "Ga", "Se", "Se", "Ga", "Ga", "Se", "Se", "Ga", "Ga", "Se", "Se", "Ga", "Ga", "Se", "Se", "Ga", "Ga", "Se", "Se", "Ga", "Ga", "Se", "Se", "Ga", "Ga", "Se", "Se", "Ga", "Ga", "Se", "Se", "Rh", "Rh", "Rh", "Rh", "Rh", "Rh", "Rh", "Rh", "Rh", "Rh", "Rh", "Rh", "Rh", "Rh", "Rh", "Rh", "Rh", "Rh", "Rh", "Rh", "Rh", "Rh", "Rh", "Rh", "Rh", "Rh", "Rh", "Rh", "Rh", "Rh", "Rh", "Rh", "Rh", "Rh", "Rh", "Rh", "Rh", "Rh", "Rh", "Rh", "Rh", "Rh", "Rh", "Rh", "Rh", "Rh", "Rh", "Rh", "Rh", "Rh", "Rh", "Rh", "Rh", "Rh", "Rh", "Rh", "Rh", "Rh", "Rh", "Rh", "Rh", "Rh", "Rh", "Rh", "Rh", "Rh", "Rh", "Rh", "Rh", "Rh", "Rh", "Rh", "Rh", "Rh", "Rh", "Rh", "Rh", "Rh", "Rh", "Rh", "Rh", "Rh", "Rh", "Rh"], "positions_A": [[-31.989, 5.419, 20.802], [-31.975, 5.441, 18.336], [-31.988, 7.557, 22.024], [-32.034, 7.582, 17.07], [-33.854, 8.635, 20.831], [-33.874, 8.617, 18.385], [-33.889, 10.835, 21.935], [-33.891, 10.804, 17.252], [-28.196, 5.365, 20.839], [-28.149, 5.365, 18.39], [-28.224, 7.548, 21.972], [-28.222, 7.498, 17.169], [-30.122, 8.604, 20.809], [-30.126, 8.573, 18.34], [-30.117, 10.792, 21.952], [-30.064, 10.794, 17.262], [-24.496, 5.388, 20.858], [-24.467, 5.364, 18.412], [-24.485, 7.568, 21.991], [-24.423, 7.478, 17.122], [-26.346, 8.629, 20.787], [-26.298, 8.608, 18.301], [-26.353, 10.769, 22.026], [-26.287, 10.78, 17.127], [-20.768, 5.44, 20.79], [-20.799, 5.431, 18.321], [-20.753, 7.584, 21.989], [-20.73, 7.586, 17.052], [-22.62, 8.653, 20.789], [-22.592, 8.649, 18.317], [-22.604, 10.811, 21.986], [-22.636, 10.815, 17.12], [-17.032, 5.43, 20.77], [-17.063, 5.427, 18.301], [-17.015, 7.584, 21.964], [-17.025, 7.639, 17.16], [-18.899, 8.671, 20.794], [-18.934, 8.686, 18.334], [-18.888, 10.841, 21.954], [-18.952, 10.838, 17.1], [-1.519, 4.32, 14.901], [-6.287, 4.332, 14.905], [-3.067, 2.133, 14.933], [-0.034, 0.016, 14.893], [-10.945, 4.333, 14.87], [-7.794, 2.157, 14.89], [-4.73, 0.032, 14.928], [-15.603, 4.321, 14.871], [-12.504, 2.17, 14.883], [-9.383, 0.026, 14.886], [-17.175, 2.143, 14.887], [-14.073, 6.494, 14.882], [-2.36, -0.01, 13.602], [-7.04, 0.005, 13.6], [-3.905, 4.33, 13.619], [-0.77, 2.162, 13.593], [-11.721, 0.002, 13.596], [-8.605, 4.338, 13.598], [-5.458, 2.177, 13.606], [-16.408, 6.489, 13.598], [-13.279, 4.331, 13.596], [-10.157, 2.172, 13.596], [-17.955, 4.324, 13.602], [-14.844, 2.163, 13.59], [-3.125, 2.165, 12.263], [-7.813, 2.165, 12.263], [-4.688, 0.0, 12.263], [-1.563, 4.33, 12.263], [-12.501, 2.165, 12.263], [-9.376, 0.0, 12.263], [-6.25, 4.33, 12.263], [-17.189, 2.165, 12.263], [-14.063, 0.0, 12.263], [-10.938, 4.33, 12.263], [0.0, 0.0, 12.263], [-15.626, 4.33, 12.263], [-3.906, 4.33, 10.925], [-8.594, 4.33, 10.925], [-5.469, 2.165, 10.925], [-2.344, 0.0, 10.925], [-13.282, 4.33, 10.925], [-10.157, 2.165, 10.925], [-7.032, 0.0, 10.925], [-17.97, 4.33, 10.925], [-14.845, 2.165, 10.925], [-11.72, 0.0, 10.925], [-0.781, 2.165, 10.925], [-16.407, 0.0, 10.925], [-4.688, 0.0, 9.574], [-9.376, 0.0, 9.574], [-6.25, 4.33, 9.574], [-3.125, 2.165, 9.574], [-14.063, 0.0, 9.574], [-10.938, 4.33, 9.574], [-7.813, 2.165, 9.574], [0.0, 0.0, 9.574], [-15.626, 4.33, 9.574], [-12.501, 2.165, 9.574], [-1.563, 4.33, 9.574], [-17.189, 2.165, 9.574], [-5.469, 2.165, 8.218], [-10.157, 2.165, 8.218], [-7.032, 0.0, 8.218], [-3.906, 4.33, 8.218], [-14.845, 2.165, 8.218], [-11.72, 0.0, 8.218], [-8.594, 4.33, 8.218], [-0.781, 2.165, 8.218], [-16.407, 0.0, 8.218], [-13.282, 4.33, 8.218], [-2.344, 0.0, 8.218], [-17.97, 4.33, 8.218], [-6.25, 4.33, 7.0], [-10.938, 4.33, 7.0], [-7.813, 2.165, 7.0], [-4.688, 0.0, 7.0], [-15.626, 4.33, 7.0], [-12.501, 2.165, 7.0], [-9.376, 0.0, 7.0], [-1.563, 4.33, 7.0], [-17.189, 2.165, 7.0], [-14.063, 0.0, 7.0], [-3.125, 2.165, 7.0], [0.0, 0.0, 7.0]]}, "structure_after_dft": {"cell_A": [[-0.0, 6.496, 0.0], [-18.751, 0.0, 0.0], [0.0, 0.0, 29.025]], "symbols": ["Ga", "Ga", "Se", "Se", "Ga", "Ga", "Se", "Se", "Ga", "Ga", "Se", "Se", "Ga", "Ga", "Se", "Se", "Ga", "Ga", "Se", "Se", "Ga", "Ga", "Se", "Se", "Ga", "Ga", "Se", "Se", "Ga", "Ga", "Se", "Se", "Ga", "Ga", "Se", "Se", "Ga", "Ga", "Se", "Se", "Rh", "Rh", "Rh", "Rh", "Rh", "Rh", "Rh", "Rh", "Rh", "Rh", "Rh", "Rh", "Rh", "Rh", "Rh", "Rh", "Rh", "Rh", "Rh", "Rh", "Rh", "Rh", "Rh", "Rh", "Rh", "Rh", "Rh", "Rh", "Rh", "Rh", "Rh", "Rh", "Rh", "Rh", "Rh", "Rh", "Rh", "Rh", "Rh", "Rh", "Rh", "Rh", "Rh", "Rh", "Rh", "Rh", "Rh", "Rh", "Rh", "Rh", "Rh", "Rh", "Rh", "Rh", "Rh", "Rh", "Rh", "Rh", "Rh", "Rh", "Rh", "Rh", "Rh", "Rh", "Rh", "Rh", "Rh", "Rh", "Rh", "Rh", "Rh", "Rh", "Rh", "Rh", "Rh", "Rh", "Rh", "Rh", "Rh", "Rh", "Rh", "Rh", "Rh", "Rh"], "positions_A": [[-31.983, 5.413, 20.727], [-31.98, 5.451, 18.278], [-31.979, 7.557, 21.928], [-32.067, 7.602, 17.008], [-33.855, 8.645, 20.771], [-33.896, 8.638, 18.343], [-33.881, 10.844, 21.866], [-33.93, 10.835, 17.214], [-28.173, 5.354, 20.774], [-28.124, 5.354, 18.34], [-28.216, 7.535, 21.9], [-28.184, 7.494, 17.117], [-30.101, 8.599, 20.733], [-30.121, 8.558, 18.281], [-30.106, 10.788, 21.86], [-30.052, 10.795, 17.219], [-24.472, 5.38, 20.846], [-24.437, 5.346, 18.42], [-24.477, 7.557, 21.977], [-24.369, 7.452, 17.131], [-26.322, 8.609, 20.753], [-26.269, 8.58, 18.286], [-26.346, 10.753, 21.971], [-26.238, 10.749, 17.11], [-20.766, 5.448, 20.78], [-20.818, 5.454, 18.331], [-20.734, 7.589, 21.977], [-20.757, 7.62, 17.045], [-22.609, 8.657, 20.804], [-22.58, 8.669, 18.358], [-22.589, 10.814, 21.99], [-22.624, 10.808, 17.106], [-17.036, 5.442, 20.739], [-17.09, 5.457, 18.287], [-17.008, 7.599, 21.91], [-17.07, 7.669, 17.132], [-18.901, 8.686, 20.766], [-18.957, 8.729, 18.325], [-18.88, 10.85, 21.926], [-18.986, 10.882, 17.072], [-1.519, 4.337, 14.892], [-6.303, 4.321, 14.9], [-3.083, 2.146, 14.917], [-0.009, -0.002, 14.884], [-10.957, 4.322, 14.861], [-7.827, 2.173, 14.873], [-4.73, 0.026, 14.925], [-15.595, 4.334, 14.861], [-12.501, 2.158, 14.88], [-9.376, 0.031, 14.874], [-17.184, 2.128, 14.878], [-14.056, 6.496, 14.877], [-2.35, 0.0, 13.614], [-7.036, 0.006, 13.601], [-3.911, 4.333, 13.655], [-0.775, 2.158, 13.601], [-11.722, 0.0, 13.59], [-8.607, 4.345, 13.606], [-5.469, 2.166, 13.617], [-16.403, 6.492, 13.595], [-13.28, 4.329, 13.595], [-10.165, 2.166, 13.59], [-17.955, 4.318, 13.612], [-14.841, 2.161, 13.588], [-3.125, 2.165, 12.255], [-7.813, 2.165, 12.255], [-4.688, 0.0, 12.255], [-1.563, 4.33, 12.255], [-12.501, 2.165, 12.255], [-9.376, 0.0, 12.255], [-6.25, 4.33, 12.255], [-17.189, 2.165, 12.255], [-14.063, 0.0, 12.255], [-10.938, 4.33, 12.255], [0.0, 0.0, 12.255], [-15.626, 4.33, 12.255], [-3.906, 4.33, 10.938], [-8.594, 4.33, 10.938], [-5.469, 2.165, 10.938], [-2.344, 0.0, 10.938], [-13.282, 4.33, 10.938], [-10.157, 2.165, 10.938], [-7.032, 0.0, 10.938], [-17.97, 4.33, 10.938], [-14.845, 2.165, 10.938], [-11.72, 0.0, 10.938], [-0.781, 2.165, 10.938], [-16.407, 0.0, 10.938], [-4.688, 0.0, 9.59], [-9.376, 0.0, 9.59], [-6.25, 4.33, 9.59], [-3.125, 2.165, 9.59], [-14.063, 0.0, 9.59], [-10.938, 4.33, 9.59], [-7.813, 2.165, 9.59], [0.0, 0.0, 9.59], [-15.626, 4.33, 9.59], [-12.501, 2.165, 9.59], [-1.563, 4.33, 9.59], [-17.189, 2.165, 9.59], [-5.469, 2.165, 8.242], [-10.157, 2.165, 8.242], [-7.032, 0.0, 8.242], [-3.906, 4.33, 8.242], [-14.845, 2.165, 8.242], [-11.72, 0.0, 8.242], [-8.594, 4.33, 8.242], [-0.781, 2.165, 8.242], [-16.407, 0.0, 8.242], [-13.282, 4.33, 8.242], [-2.344, 0.0, 8.242], [-17.97, 4.33, 8.242], [-6.25, 4.33, 7.028], [-10.938, 4.33, 7.028], [-7.813, 2.165, 7.028], [-4.688, 0.0, 7.028], [-15.626, 4.33, 7.028], [-12.501, 2.165, 7.028], [-9.376, 0.0, 7.028], [-1.563, 4.33, 7.028], [-17.189, 2.165, 7.028], [-14.063, 0.0, 7.028], [-3.125, 2.165, 7.028], [0.0, 0.0, 7.028]]}}], "notes_on_the_results": {"notes": ["the sheet is chemically bound, by over 1 J/m², so mixed states may lie in its gap, and the barriers only say where the free sheet's edges would lie"]}, "run_times": ["starting structure from the learned potential PET-MAD, 2 runs (112 to 124 atoms): 72 to 108 s each on 16 vCPUs (AMD EPYC).", "r²SCAN+rVV10 relaxation in our DFT code, 2 runs (112 to 124 atoms): 614 to 899 s each on 60 vCPUs (AMD EPYC, Intel Xeon).", "r²SCAN+rVV10 single point in our DFT code, 2 runs (112 to 124 atoms): 205 to 221 s each on 60 vCPUs (AMD EPYC).", "r²SCAN+rVV10 single points on the whole and its two parts in our DFT code, 2 runs (112 to 124 atoms): 234 to 637 s each on 60 vCPUs (AMD EPYC).", "single point in r²SCAN+rVV10, in our DFT code, 2 runs (72 to 84 atoms): 70 to 98 s each on 16 vCPUs (AMD EPYC)."]}